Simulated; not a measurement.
{"formula": "Mg3Ag", "space_group": "P6_3/mmc", "property": "Bader charges", "method": {"name": "r²SCAN, with Bader's analysis of the density", "program": "our DFT code", "known_error": "In our tests on over 100 crystals, our DFT code's and VASP's mean charges of an element differed by 0.01 e in the median, and by about 0.3 e at most, in perchlorates, where our DFT code's match a calculation with all the electrons."}, "notes": ["A Bader charge is not an oxidation state: in a salt it's usually smaller, and in an alloy it also counts how the atoms share the space.", "Our own script averages the atoms' charges, and gives any maximum of the density on a bond between two like atoms of a non-metal or metalloid to those atoms.", "Electrons between the atoms, as in an electride, count as an atom's unless the density has a maximum there."], "structure": {"cell": {"a": 6.132, "c": 4.864}, "sites": [["Mg", "6h", 0.8287, 0.6574, 0.25], ["Ag", "2c", "1/3", "2/3", 0.25]], "relaxed_in": "r²SCAN", "starting_structure": "a calculated one from the Materials Project"}, "values": {"mean_charges_e": {"Mg": 1.29, "Ag": -3.86}, "mean_basin_volumes_Å3": {"Mg": 8.9, "Ag": 52.4}}, "ground_state": {"method": "r²SCAN", "program": "our DFT code", "energy_above_hull_meV_per_atom": 20, "magnetic_order": "none"}, "notes_on_the_results": {"notes": ["The remaining notes are on the crystal's structure and ground state.", "Another structure of this formula, one built by analogy with a form of Mg₃Au, in space group P-3c1, lies 14 meV per atom below the crystal."]}, "run_times": {"this_property": ["Our DFT code, r²SCAN single point with Bader charges (8 atoms, 640 k-points): 19 s on 4 vCPUs (Intel Xeon)."]}}